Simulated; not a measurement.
{"formula": "GeTe", "space_group": "R3m", "property": "point defect", "of": {"defect": "Hf on Ge's site"}, "method": {"name": "DD-RSH-CAM supercell at one k-point, with the atoms relaxed from where r²SCAN+rVV10 left them after a search in PBEsol, and corrected for its size, with r²SCAN+rVV10's changes of energy in a larger supercell of 100 atoms", "program": "VASP 6.6.1, with our DFT code for the band gap and the permittivities, and pydefect 0.10.1 for the correction", "known_error": "Only four levels of V to Ni in semiconductors were checked, which were 0.5 eV from measured ones on average and up to 1.2; those tests had no larger supercell, no relaxation in the hybrid and no 4d or 5d guest. This method failed a later check on impurities in Ge, which was that check's only host with a gap under 1 eV. It missed 3 of 7 measured levels, and we allowed at most a fifth. With each missed one put at a band edge, it was off by 30% of the gap on average, and a guess of mid-gap by 38%. That leaves out 23 more, which it hadn't settled or hadn't been run for."}, "notes": ["Charges from +2 to 0 were calculated, in a supercell of 50 atoms whose images lie 10.8 Å apart. There, at one mean-value k-point, away from Γ, VASP relaxed 13 defect structures with PBEsol, and then, with r²SCAN+rVV10, the best at each charge that the defect held. A relaxation stops, often at its first step in the second functional, once it is predicted to gain under 4 meV more in the first or 8 meV in the second, and that gain is counted. One that runs out of steps may have up to 50 meV left. The size correction (after Kumagai and Oba) uses a static permittivity of 39 to 104 by axis.", "Each charge's spin was chosen at a k-point that splits degenerate levels, and in PBEsol unless another came close there, so a higher one may be the true one. Only the nearest neighbours are listed, so longer bonds may be left out.", "A shallow level's depth isn't the hybrid's own, since the model takes its mass and permittivity from the study in r²SCAN.", "Spin–orbit coupling is left out, though it is strong in the 5d shell of Hf, so any level or spin that involves that shell is less sure.", "The remaining notes are on the crystal's structure and ground state.", "A real form can lie above another if it is made at high pressure or temperature. DFT can also misrank two forms, as r²SCAN puts rutile above anatase, and hcp Co above bcc.", "Without spin–orbit coupling, a narrow gap in r²SCAN+rVV10 of a compound of Sb, Te, Hg or Tl can be too wide as well as too narrow."], "caution": "Some of these results are doubtful; see the notes after them.", "values": {"host_band_gap_eV": 0.56, "stable_charges": [2, 1, 0], "further_charges_may_be_stable": true, "transition_levels": [{"charges": "+2/+1", "above_valence_band_eV": 0.56, "below_conduction_band_eV": 0.0, "kind": "shallow donor"}, {"charges": "+1/0", "above_valence_band_eV": 0.56, "below_conduction_band_eV": 0.0, "kind": "shallow donor"}]}, "structure": {"cell": {"a": 4.172, "c": 10.81}, "sites": [["Ge", "3a", 0, 0, 0], ["Te", "3a", 0, 0, 0.4677]], "relaxed_in": "r²SCAN+rVV10", "starting_structure": "a calculated one from the Materials Project"}, "ground_state": {"method": "r²SCAN+rVV10", "program": "our DFT code", "energy_above_hull_meV_per_atom": 24, "magnetic_order": "none"}, "notes_on_the_results": {"notes": ["VASP then relaxed the perfect cell and three of the defect's structures in DD-RSH-CAM, on the same lattice but without dispersion forces. The perfect cell's atoms moved by up to 0.01 Å, which gained 0.01 eV, and the defect's structures were given the same moves beforehand. The valence-band top is the perfect cell's highest level, moved by r²SCAN's step from its k-point to the true top, and the gap of 0.6 eV is DD-RSH-CAM's by our DFT code. These values leave out spin–orbit coupling, which narrows the ground state's gap by 0.08 eV. DD-RSH-CAM's share of exact exchange falls from 100% at short range to 3% at long range, which is the inverse of the crystal's electronic permittivity, and is half way between at 0.4 Å.", "With r²SCAN+rVV10, VASP also relaxed the states that are stable or nearly so in a larger supercell, of 100 atoms whose images lie 14.0 Å apart, and corrected them likewise. That changed their energies by −0.26 eV at +2, −0.29 eV at +1 and −0.25 eV at 0. DD-RSH-CAM wasn't run in that cell, and its energies at those charges are given the same changes.", "As the Fermi level rises through the gap, the defect's charge goes from +2 to +1, then 0. (+2/+1) is shallow: no deeper state of its electron was found, and a hydrogen-like model with a calculated band mass of 0.19 free-electron masses binds it by under 0.01 eV. (+1/0) is shallow: no deeper state of its electron was found, and a hydrogen-like model with a calculated band mass of 0.19 free-electron masses binds it by under 0.01 eV. No negative state was found to be stable in the gap.", "Counting from the valence-band top, the study from r²SCAN+rVV10's energies, in HSE06's gap of 0.7 eV, has (+2/+1) shallow, under 0.01 eV from the conduction-band bottom by a hydrogen-like model; (+1/0) shallow, under 0.01 eV from the conduction-band bottom by a hydrogen-like model. Not all of that study's levels are settled.", "At a charge of +2, it has 6 Te at 2.90 to 2.94 Å, where Ge had 6 Te at 2.81 to 3.24 Å, and lies 0.4 Å off the site.", "The defect's own relaxation in DD-RSH-CAM gained 0.02 eV at +2, 0.03 eV at +1 and 0.02 eV at 0.", "Where Hf has a partly filled d or f shell, its levels are less sure, since its starting structures and spins come from semilocal functionals, and a hybrid too can misplace such a shell. No run was made at a negative charge, since the search stops where PBEsol shows no level of the defect's own for more electrons, so such a state isn't ruled out.", "The functionals r²SCAN+rVV10, HSE06 and DD-RSH-CAM agree that this defect can turn positive (a donor level), and that it is stable at a charge of +2, +1 and 0. A level counts here however deep it is, and needn't dope the crystal. Further charges may be stable in each. Of the levels that can be compared, (+2/+1) differs most: r²SCAN+rVV10, HSE06 and DD-RSH-CAM make it shallow by the same hydrogen-like model, and differ by 1% of the gap. Levels that aren't settled in r²SCAN+rVV10 are left out of this comparison, and the functionals may differ more on those. These results aren't independent: each hybrid starts from r²SCAN+rVV10's structures and spins and tries no other charge, and r²SCAN+rVV10 takes HSE06's band edges.", "Across a series of dopants on Ge's site in this crystal, r²SCAN+rVV10 and HSE06 agree on the trend of the levels that both give as values. Among 13 dopants, 33 pairs of those levels have the same charges and lie at least 5% of the gap apart in some functional, and both put 33 of these pairs in the same order. That leaves out any level that one of them doesn't settle, on which they may agree less. On whether a dopant can turn positive, negative, both or neither anywhere in the gap, they agree for 17 of the 21 whose stable charges both give. DD-RSH-CAM has too few of those levels to be compared.", "The remaining notes are on the crystal's structure and ground state.", "The crystal lies 24 meV per atom above another structure of this formula, one from Alexandria in space group R-3m, whose strongest bonds, judged by their lengths, form layers."]}, "run_times": {"this_property": ["Our DFT code, r²SCAN DFPT permittivity and Born charges with their ground state (2 atoms, 9×9×9 k-mesh, 18×18×18 k-mesh for the density and further k-points of its own for the field's response): 2.1 min on 4 vCPUs (Intel Xeon 6975P-C).", "Our DFT code, RPA@r²SCAN dielectric matrix at one q-point with its ground state (2 atoms, 2×2×2 k-mesh, 488 empty bands, 150 eV screening cutoff): 3 s on 4 vCPUs (AMD EPYC).", "Our DFT code, DD-RSH-CAM single point (2 atoms, 7×7×7 k-mesh): 14 s on 16 vCPUs (AMD EPYC).", "Our DFT code, DD-RSH-CAM's screened stand-in single point with band energies (2 atoms, 7×7×7 k-mesh, bands at 8 k-points): 44 s on 16 vCPUs (AMD EPYC).", "Our DFT code, r²SCAN single point, 2 runs (2 atoms): 4 s (9×9×9 k-mesh) and 7 s (196 k-points) on 4 vCPUs (Intel Xeon).", "Our DFT code, r²SCAN single point with band energies, 4 runs (2 atoms): from 4 s (432 k-points, bands at 45 k-points) to 12 s (432 k-points, bands at 249 k-points) on 4 vCPUs, summing to 24 s.", "Our DFT code, HSE06 single point with band energies (2 atoms, 7×7×7 k-mesh, bands at 8 k-points): 24 s on 16 vCPUs (AMD EPYC).", "Our DFT code, r²SCAN DFPT Γ-point phonons, permittivity and Born charges with their ground state (2 atoms, 9×9×9 k-mesh, 18×18×18 k-mesh for the density and further k-points of its own for the field's response): 2.0 min on 4 vCPUs (AMD EPYC).", "pydefect, finite-size charge corrections, 12 runs: 1 to 3 s each on 4 vCPUs (AMD EPYC), summing to 24 s.", "Its runs, timed or not, include those on the perfect crystal, and the semilocal search for the defect's structures."]}}